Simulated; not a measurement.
{"formula": "BaSr2Y6O12", "space_group": "P-6", "property": "refractive index and optical absorption", "method": {"name": "r²SCAN by independent particles, moved to HSE06's gap, without excitons, local fields, phonons or spin–orbit coupling", "program": "dft", "known_error": "In our tests on 54 crystals with direct gaps over 1.2 eV, it missed the refractive index measured below the gap by 3% on average, while Abbe numbers were about a quarter too high, and absorption near the edge was often only half the measured."}, "notes": ["The remaining notes are on the crystal's structure and ground state.", "The gap in r²SCAN is typically 20 to 30% too narrow, by our tests."], "values": {"refractive_index_at_long_wavelengths": 1.92, "electronic_permittivity": 3.69, "refractive_index_at_589_nm": 1.95, "refractive_index_at_589_nm_by_polarisation": {"across c": 1.95, "along c": 1.96}, "birefringence_at_long_wavelengths": 0.017, "birefringence_at_589_nm": 0.017, "abbe_number": 43, "onset_of_direct_absorption_at_1_per_μm_eV": 5.1, "onset_above_band_gap_eV": 0.67, "onset_of_direct_absorption_at_10_per_μm_eV": 6.24, "direct_absorption_at_589_nm_per_μm": 0, "efficiency_of_an_ideal_solar_cell_0.5_μm_thick_by_direct_absorption_percent": 0.0}, "structure": {"cell": {"a": 10.29, "c": 3.437}, "sites": [["Ba", "1a", 0, 0, 0], ["Sr", "1c", "1/3", "2/3", 0], ["Sr", "1f", "2/3", "1/3", 0.5], ["Y", "3j", 0.3481, 0.0016, 0], ["Y", "3k", 0.0022, 0.6552, 0.5], ["O", "3j", 0.1153, 0.806, 0], ["O", "3j", 0.5219, 0.3932, 0], ["O", "3k", 0.1232, 0.5197, 0.5], ["O", "3k", 0.2798, 0.1011, 0.5]], "relaxed_in": "r²SCAN", "starting_structure": "a calculated one from the Materials Project"}, "ground_state": {"method": "r²SCAN", "program": "dft", "energy_above_hull_meV_per_atom": 16, "magnetic_order": "none"}, "notes_on_the_results": {"notes": ["Every transition is moved up by 0.96 eV, which makes the least direct gap 4.43 eV, as in HSE06. That is also its band gap.", "The transition across r²SCAN's least direct gap, at Γ, is weak: its Kane energy 2|p|²/m is 0.05 eV, as a mean over polarisations (0.07 across c and 0.00 along c). That is summed over the 3 transitions within about 0.03 eV of the lowest. The first transition at that point whose mean Kane energy is 1 eV or more lies 1.64 eV higher.", "Direct absorption that is under 1 per μm, but can still matter in a thick piece, begins at the least direct gap of 4.43 eV.", "Some polarisation reaches 1 per μm at 4.96 eV, and each has done so by 5.07 eV. But they don't all reach it at once until 5.26 eV. By axis, it is first reached at 4.96 eV across c and 5.07 eV along c.", "Up to 11 eV, the mean ε₂, smoothed, has peaks of 5.3 at 7.6 eV and 5.1 at 8.5 eV.", "The onsets share the error of HSE06's gap. In our tests on crystals other than halides to which it gave 4 to 6 eV, HSE06 missed 14 measured band gaps by 0.4 eV on average, nearly always too narrow, and 28 edges of absorption by as much, either way."]}, "run_times": {"this_property": ["HSE06 single point with band energies (21 atoms, 24 k-points, bands at 2 k-points): 43 s on 16 vCPUs (AMD EPYC).", "r²SCAN single point with independent-particle optics, 2 runs (21 atoms, 72 k-points): 48 s (1 k-point for the optics, 79 empty bands) and 14 min (112 empty bands) on 4 vCPUs (AMD EPYC).", "Together these used 70 vCPU-minutes."]}}